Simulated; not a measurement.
{"title": "an adsorbed WCl₄ taking Cl from the terrace, and leaving as WCl₅, on W(110) with 1 Cl on the cell's terrace", "sort": "a metal adatom's uptake of a ligand, and its desorption", "process": "chemical etching, by neutral molecules or atoms in a vacuum, with no ions, light or solvent", "equation": "*WCl₄ + *Cl → WCl₅(g)", "notation": "A star marks an atom or group that is bound to the metal, and (g) one molecule in the gas. The adatom is written with every ligand that touches it, whether or not that also touches the terrace.", "surface": "W(110), with one W adatom as *WCl₄, and 1 further Cl on the terrace in each cell (0.9 per nm²). A learned potential relaxed 240 arrangements, and DFT 3 of the lowest that have just those ligands on the adatom, a further Cl near it and a whole terrace. The lowest that kept those ligands and the terrace in DFT is used, and another form may be lower.", "series": [{"series": "A metal's adatom takes a ligand from the terrace and desorbs (the element that it takes: Cl; the atoms of that element that it already has: 4; its other ligands, which are O atoms: 0; the atoms of that element on the cell's terrace: 1)", "what_changes": "the metal and its face", "here": "W on W(110)"}, {"series": "A metal's adatom takes a ligand from the terrace and desorbs (the metal and its face: W on W(110); the atoms of that element that it already has: 4; its other ligands, which are O atoms: 0; the atoms of that element on the cell's terrace: 1)", "what_changes": "the element that it takes", "here": "Cl"}, {"series": "A metal's adatom takes a ligand from the terrace and desorbs (the metal and its face: W on W(110); the element that it takes: Cl; its other ligands, which are O atoms: 0; the atoms of that element on the cell's terrace: 1)", "what_changes": "the atoms of that element that it already has", "here": 4}, {"series": "A metal's adatom takes a ligand from the terrace and desorbs (the metal and its face: W on W(110); the element that it takes: Cl; the atoms of that element that it already has: 4; its other ligands, which are O atoms: 0)", "what_changes": "the atoms of that element on the cell's terrace", "here": 1}], "method": {"slab": "The slab was cut from the bulk crystal, with 4 atomic layers. The lowest 2 are held at the bulk's places. For this record DFT relaxed all but the 32 held atoms of the slab's 70 (W₆₅Cl₅), in a periodic cell of 10.95 by 10.95 Å at 109° (1.13 nm²) that is 22.5 Å high.", "dft": "Plane-wave PAW DFT, with a cutoff of 510 eV (around which the plane waves fade out), a 3×3 mesh of k-points centred on Γ, Gaussian smearing of 0.2 eV and a dipole correction. Each gas is one molecule in a box, at the same cutoff. Structures were converged on r²SCAN+rVV10's own forces, to 0.03 eV/Å unless a doubt says otherwise, by our optimiser, in which a learned potential only chooses the next point. Each energy is then a single point with a search for lower electronic states, magnetic ones included. The values in rev-vdW-DF2 and RPBE are such single points on r²SCAN+rVV10's structures, and not those methods' own minima or saddles. RPBE has no dispersion term, so can put a state that dispersion binds, as it does a large adsorbed molecule, far too high.", "search": "Paths were searched with the potential PET-MAD (PET-MAD-S 1.6, learned from r²SCAN without spin), with D3(BJ) added. From 2 choices of reacting atoms it relaxed 240 poses with the bonds half made, tried to climb from 2 of them to saddles, and drove the bonds from 78 other starts, and found 1 path. The choices were of these sorts: with Cl pulled along the terrace; with Cl pulled off the terrace. One of the lowest paths was then tried in DFT. A path, or another reaction altogether, may exist. Beside those counts, a second search from 21 new starts, with another learned potential, offered DFT no further path.", "zero_point_terms": "They are harmonic, from the vibrations of 9 atoms at and around the reacting bonds, with all the others held.", "warnings": "The optimiser's points go through the program's interface for dynamics, which can warn of a trajectory's energy whenever the search jumps to an unrelated structure. A real change of electronic state at a given structure shows against its single point, and is then listed as a doubt."}, "known_errors": ["This sort of step hasn't been checked against measurements. In a related check of 14 measured bonds of H, O, Cl and I atoms to metals, r²SCAN+rVV10 overbound by a mean 12% (28% in the four with a halogen), where RPBE erred by 5%.", "In 25 such steps whose site and path were searched again, from other seeds and harder, the barrier moved by a mean 0.09 eV (16%). It fell by 0.1 to 0.2 eV in four, and rose by 0.1 to 0.5 eV in six. ", "Energies are electronic ones, extrapolated to no smearing, with no zero-point, thermal or entropy terms and no spin–orbit coupling. They hold for this slab and coverage, and the slab's size wasn't varied for this case.", "The adatom stands for one that a step edge, an ion or earlier etching has supplied, and the cost of making it isn't included. Real metals often etch through a thicker reacted layer, or as dimers and trimers, which weren't calculated."], "doubts": ["The leaving molecule has an open shell, for which semilocal DFT without spin–orbit coupling is less sure. That bears only on the energies to the gas.", "Some of these results are doubtful; see the notes after them."], "reacting_bonds": {"mechanism_searched": "The adatom binds one more Cl, which may also stay bound to the terrace. The path ends at the adsorbed WCl₅, if that has a minimum, and the desorption is then given only as an energy.", "bonds_to_form": ["W65–Cl70"], "bonds_free_to_break_or_stay": ["W55–Cl70", "W59–Cl70"]}, "outcome": "No path for this step was found, so the barrier is unknown. The search ended thus: “It reacted in another way first.” The product is the lowest that a separate search with the potential found, relaxed by DFT.", "values": [{"quantity": "barrier", "definition": "No path was found.", "eV": null}, {"quantity": "reaction energy", "definition": "The energy of the products apart less that of the surface before the step. It's negative where the step releases energy.", "eV": {"r²SCAN+rVV10": 7.01, "rev-vdW-DF2": 6.49, "RPBE": 4.18}, "agreement": "The slab's 2 methods with dispersion agree on the sign, and span 0.52 eV, or 7% of r²SCAN+rVV10's value. RPBE, without dispersion, has the same sign as r²SCAN+rVV10.", "zero_point_term_to_add_eV": {"r²SCAN+rVV10": -0.02}}, {"quantity": "reaction energy to the lowest adsorbed product found", "definition": "The energy of the lowest adsorbed product of a separate search, to which no path was calculated, less that of the surface before the step. In it the adatom is on 3 terrace atoms, and has Cl at 2.38 Å (clear of the terrace), Cl at 2.45 Å (on 1 terrace atom), Cl at 2.47 Å (on 1 terrace atom), Cl at 2.56 Å (on 2 terrace atoms) and Cl at 2.57 Å (on 2 terrace atoms).", "eV": {"r²SCAN+rVV10": 0.88, "rev-vdW-DF2": 0.84, "RPBE": 0.63}, "agreement": "The slab's 2 methods with dispersion agree on the sign, and span 0.04 eV, or 5% of r²SCAN+rVV10's value. RPBE, without dispersion, has the same sign as r²SCAN+rVV10."}, {"quantity": "desorption energy from the lowest adsorbed product found", "definition": "The energy of the products apart less that of this adsorbed product. No barrier to it was searched for.", "eV": {"r²SCAN+rVV10": 6.13, "rev-vdW-DF2": 5.65, "RPBE": 3.55}, "agreement": "The slab's 2 methods with dispersion agree on the sign, and span 0.48 eV, or 8% of r²SCAN+rVV10's value. RPBE, without dispersion, has the same sign as r²SCAN+rVV10."}], "states": {"about": "All of these are r²SCAN+rVV10's, unless a key names another method. An atom's number is its place in the cell, and a bonded neighbour is any atom within about 1.3 times the sum of the covalent radii, which at a saddle can be a mere contact. Energies count from the surface before the step, with any arriving gas far away. Atoms' moments are Hirshfeld's. Where a molecule has no bound empty level, its LUMO is a state of its box. A d band's centre is taken from 10 eV below the Fermi level to 5 eV above. The dipole is the whole cell's, and is positive where its positive end is on top.", "in_order": [{"state": "the surface before the step", "is": "a minimum", "energy_eV": 0.0, "lengths_Å": {"W65–Cl70": 4.97, "W55–Cl70": 2.51, "W59–Cl70": 2.57}, "bonded_neighbours_Å": {"W55": "Cl70 2.51, 10 W at 2.63 to 3.17", "W59": "Cl70 2.57, 10 W at 2.69 to 3.15", "W65": "Cl66 2.39, Cl67 2.40, Cl68 2.43, Cl69 2.53, W50 2.60, W61 2.66, W62 2.93, W49 3.07", "Cl70": "W55 2.51, W59 2.57, W54 2.58"}, "bader_charges_e": {"W55": 0.17, "W59": 0.1, "W65": 0.94, "Cl70": -0.63}, "moments_muB": {"cell": 0.35, "W55": 0.0, "W59": 0.01, "W65": 0.33, "Cl70": 0.0}, "work_function_eV": 4.54, "d_band_centres_from_the_fermi_level_eV": {"W55": -0.37, "W59": -0.3, "W65": -0.61}, "dipole_e_Å": 0.34}, {"state": "the surface after the step", "is": "a minimum", "bonded_neighbours_Å": {"W55": "10 W at 2.68 to 3.16", "W59": "10 W at 2.68 to 3.16"}, "bader_charges_e": {"W55": -0.06, "W59": -0.06}, "work_function_eV": 4.99, "dipole_e_Å": 0.06}, {"state": "the leaving gas", "is": "a molecule of WCl₅", "lengths_Å": {"W65–Cl70": 2.31}, "bonded_neighbours_Å": {"W65": "Cl67 2.23, Cl66 2.23, Cl69 2.24, Cl70 2.31, Cl68 2.31", "Cl70": "W65 2.31"}, "bader_charges_e": {"W65": 2.25, "Cl70": -0.49}, "moments_muB": {"molecule": 1.0, "W65": 0.74}, "homo_lumo_gap_eV": {"r²SCAN+rVV10": 0.53}}]}, "structures": {"about": "Positions in Å of the reacting groups and the atoms that hold them, with the vacuum along +z. The minima and saddles are r²SCAN+rVV10's. The slab is periodic in its plane, so two bonded atoms may be printed a cell apart.", "the surface before the step": "W49 3.65 5.19 12.75; W50 2.76 7.78 12.65; W51 1.81 10.33 12.71; W54 5.53 7.74 12.63; W55 4.55 10.39 12.62; W59 7.35 10.31 12.67; W61 0.88 5.10 12.72; W62 -0.02 7.71 12.71; W65 1.77 6.59 14.73; Cl66 -0.28 7.69 15.25; Cl67 3.79 5.41 15.29; Cl68 0.73 4.44 15.18; Cl69 2.57 8.98 14.92; Cl70 5.84 9.44 14.55", "the surface after the step": "W49 3.65 5.16 12.64; W50 2.74 7.74 12.64; W51 1.83 10.32 12.64; W54 5.48 7.74 12.64; W55 4.56 10.33 12.64; W59 7.30 10.32 12.64; W61 8.21 15.49 12.64; W62 0.00 7.74 12.64"}, "notes_on_the_results": {"doubts": ["The program warned of the electronic state or energy of the lowest adsorbed product (density in vacuum)."]}, "run_times": ["search for an adatom's site with the learned potential PET-MAD and D3(BJ), 2 runs (70 atoms): 450 to 765 s each on 16 vCPUs (AMD EPYC, Intel Xeon).", "r²SCAN+rVV10 relaxation, with the learned potential PET-MAD choosing the steps, 4 runs (64 to 70 atoms): 87 to 425 s each on 16 vCPUs (AMD EPYC, Intel Xeon).", "r²SCAN+rVV10 single point, with a search for lower electronic states, 4 runs (64 to 70 atoms): 648 to 1,282 s each on 16 vCPUs (AMD EPYC).", "r²SCAN+rVV10 relaxations of a molecule in the DFT code, from several shapes and spins (6 atoms): 418 s on 8 vCPUs (AMD EPYC).", "search for the step's paths with the learned potential PET-MAD and D3(BJ), 2 runs (70 atoms): 5,449 to 5,580 s each on 16 vCPUs (AMD EPYC).", "starts for a second search with the learned potential PET-MAD and D3(BJ), 2 runs (70 atoms): 181 to 352 s each on 8 vCPUs (AMD EPYC, Intel Xeon).", "searches for saddles and their ends with a learned potential, and not DFT, 2 runs (70 atoms): 145 to 193 s each on one shared H100.", "search for the lowest product with the learned potential PET-MAD and D3(BJ) (70 atoms): 97 s on 16 vCPUs (AMD EPYC).", "r²SCAN+rVV10 relaxation, with the learned potential PET-MAD choosing the steps, 4 runs (70 atoms): 556 to 1,804 s each on 32 vCPUs (AMD EPYC, Intel Xeon).", "r²SCAN+rVV10 single point, with a search for lower electronic states, 4 runs (70 atoms): 187 to 515 s each on 32 vCPUs (AMD EPYC, AMD EPYC 9755).", "r²SCAN+rVV10 relaxation of a molecule in the DFT code, with the learned potential PET-MAD choosing the steps, 2 runs (6 atoms): 81 to 111 s each on 8 vCPUs (AMD EPYC).", "r²SCAN+rVV10 single point of a molecule in the DFT code, with a search for lower electronic states, 2 runs (6 atoms): 67 to 76 s each on 8 vCPUs (AMD EPYC).", "rev-vdW-DF2 single point of a molecule in the DFT code, with a search for lower electronic states (6 atoms): 82 s on 8 vCPUs (AMD EPYC).", "RPBE single point of a molecule in the DFT code, with a search for lower electronic states (6 atoms): 44 s on 8 vCPUs (AMD EPYC).", "rev-vdW-DF2 single point, with a search for lower electronic states, 2 runs (70 atoms): 193 to 234 s each on 32 vCPUs (AMD EPYC).", "RPBE single point, with a search for lower electronic states, 2 runs (70 atoms): 163 to 327 s each on 32 vCPUs (AMD EPYC, AMD EPYC 9755).", "rev-vdW-DF2 single point, with a search for lower electronic states (64 atoms): 355 s on 16 vCPUs (AMD EPYC).", "RPBE single point, with a search for lower electronic states (64 atoms): 321 s on 16 vCPUs (Intel Xeon).", "r²SCAN+rVV10 force constants by finite differences in the DFT code (64 atoms): 357 s on 16 vCPUs (AMD EPYC).", "r²SCAN+rVV10 force constants by finite differences in the DFT code (6 atoms): 476 s on 8 vCPUs (AMD EPYC).", "r²SCAN+rVV10 force constants by finite differences in the DFT code (70 atoms): 2,258 s on 32 vCPUs (Intel Xeon).", "r²SCAN+rVV10 search for saddles and their ends in the DFT code, with the learned potential PET-MAD choosing the steps (70 atoms): 40,404 s on 32 vCPUs (Intel Xeon)."]}